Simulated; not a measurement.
{"formula": "Zn3Ga2Se6", "space_group": "R3", "property": "relaxed structure and formation energy", "method": {"name": "r²SCAN", "program": "dft", "known_error": "On compounds other than oxides and halides in our tests, it missed measured formation enthalpies by 0.06 eV per atom and volumes by 1.6% on average. Its competing phases and elements may have used any of our builds. Put on one zero, their energies agreed within 0.13 meV per atom in nine of ten, but about one magnetic run in fifty ended in another state."}, "notes": ["A learned potential took the relaxation's first steps, and DFT finished it. No distortion of lower symmetry was looked for, except any that an order of spins or orbitals brings, so the crystal may be unstable against one.", "The hull is built from a list of measured and predicted phases of these elements, in the same method. Most of those were relaxed by a learned potential and then loosely by DFT, which in a few left the potential's cell as it was.", "A label such as Ga1 counts that element's sites, in the structure's order.", "The formation energy is relative to hcp Zn, α-Ga and trigonal Se.", "Our list of phases has no other structure of this formula, so none was compared.", "The gap in r²SCAN is typically 20 to 30% too narrow, by our tests."], "structure": {"cell": {"a": 6.867, "c": 19.353}, "sites": [["Zn", "9b", 0.0062, 0.315, 0], ["Ga", "3a", 0, 0, 0.1646], ["Ga", "3a", 0, 0, 0.5009], ["Se", "3a", 0, 0, 0.2908], ["Se", "3a", 0, 0, 0.6273], ["Se", "3a", 0, 0, 0.9475], ["Se", "9b", 0.0045, 0.3365, 0.4604]], "relaxed_in": "r²SCAN", "before_relaxation": {"source": "a calculated one, made by putting other elements into a structure from the Materials Project or the Crystallography Open Database and relaxing it with the learned potential PET-OMat", "space_group": "R3", "cell": {"a": 6.961, "c": 19.533}, "sites": [["Zn", "9b", 0.0065, 0.3131, 0], ["Ga", "3a", 0, 0, 0.1651], ["Ga", "3a", 0, 0, 0.5009], ["Se", "3a", 0, 0, 0.2915], ["Se", "3a", 0, 0, 0.6277], ["Se", "3a", 0, 0, 0.946], ["Se", "9b", 0.0051, 0.3374, 0.4606]]}}, "values": {"formation_energy_eV_per_atom": -0.778, "energy_above_hull_meV_per_atom": 23, "cohesive_energy_eV_per_atom": 3.07, "band_gap_eV": 1.73, "gap_is_direct": true, "least_direct_gap_eV": 1.73, "density_g_per_cm3": 5.1, "volume_Å3_per_atom": 23.95, "magnetic_order": "none", "dimensions_of_bonding": 3, "is_polar": true, "nearest_neighbours_Å": {"Zn–Se": 2.37, "Ga–Se": 2.42}, "neighbours": {"Zn": "4 Se at 2.37 to 2.52 Å [ZnSe₄ tetrahedron, angles 104 to 119°]", "Ga1 and Ga2": "4 Se at 2.42 to 2.45 Å [GaSe₄ tetrahedron]", "Se1 and Se2": "1 Ga at 2.44 to 2.45 Å and 3 Zn at 2.48 to 2.52 Å", "Se3": "3 Zn at 2.37 Å", "Se4": "2 Ga at 2.42 and 2.43 Å and 1 Zn at 2.47 Å"}, "shortest_distances_of_other_pairs_Å": {"Zn–Zn": 3.71, "Zn–Ga": 3.84, "Ga–Ga": 3.97}, "lowest_mixture_of_other_formulas": [{"formula": "ZnGa2Se4", "space_group": "I-4", "share_of_atoms": 0.636, "formation_energy_eV_per_atom": -0.772, "structure_is_from": "the Materials Project"}, {"formula": "ZnSe", "space_group": "F-43m", "share_of_atoms": 0.364, "formation_energy_eV_per_atom": -0.851, "structure_is_from": "the Materials Project"}], "energy_above_that_mixture_meV_per_atom": 23}, "notes_on_the_results": {"notes": ["Through its 4 Se, Zn shares corners with 6 Zn (Zn–Se–Zn 103 to 111°) and 4 Ga. Through its 4 Se, each Ga shares corners with 6 Zn and 3 Ga (Ga–Se–Ga 110°).", "No moments survive from a start with parallel spins.", "The band gap is direct, at Γ."]}, "run_times": {"relaxation_and_ground_state": ["The learned potential PET-MAD, first guess at the structure, which DFT may not use (11 atoms): 10 s on 4 vCPUs (AMD EPYC).", "r²SCAN single point, 2 runs (11 atoms): 23 s (50 k-points, spin-polarised) and 30 s (196 k-points) on 4 vCPUs (AMD EPYC).", "r²SCAN relaxation (11 atoms, 50 k-points, 4 steps): 26 s on 4 vCPUs (AMD EPYC).", "r²SCAN single point with band energies, 3 runs (11 atoms, 50 k-points): from 14 s (bands at 3 k-points) to 27 s (bands at 40 k-points) on 4 vCPUs (AMD EPYC), summing to 59 s.", "Together these used 9.9 vCPU-minutes."]}}